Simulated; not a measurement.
{"material": "amorphous Si₈₃B₁₇ oxide", "nominal_atomic_percent": {"B": 5.83, "O": 65.69, "Si": 28.47}, "how_its_cells_were_made": "The learned potential PET-MAD-S 1.6 cooled 6 melts of about 102 atoms (starting temperature 4300 to 4500 K) at 120 K/ps, with its pressure corrected to DFT's, to 45% of their starting temperature, and then to 300 K in a few ps. VASP, in r²SCAN+rVV10 without spin, then relaxed each glass's atoms and volume at 0 K. Springs kept the hot anions from pairing. So fast a quench leaves more disorder than a real glass has, and the composition may really crystallise or unmix.", "cell": "Number 5 of 6. One cell's values scatter about the glass's.", "atoms_in_the_cell": {"B": 6, "O": 67, "Si": 29}, "structure": {"method": "A learned potential's quench, last relaxed in r²SCAN+rVV10 by our DFT code.", "cubic_cell_side_angstrom": 11.325, "positions_angstrom": {"B": [[11.18, 1.23, 8.96], [3.68, 3.96, 9.42], [2.95, 8.89, 7.2], [10.29, 6.73, 11.06], [1.36, 0.83, 4.3], [3.22, 5.83, 11.04]], "O": [[4.56, 1.14, 2.8], [2.56, 5.37, 5.88], [10.45, 3.64, 0.61], [5.56, 10.75, 6.57], [0.74, 0.0, 3.41], [3.85, 8.2, 6.43], [7.85, 4.0, 0.77], [5.25, 6.72, 4.71], [2.19, 4.92, 3.37], [6.18, 1.78, 4.77], [1.84, 3.0, 6.69], [0.42, 6.41, 4.46], [0.71, 10.07, 1.06], [5.86, 6.82, 9.37], [9.51, 6.12, 0.67], [6.66, 11.0, 3.36], [6.92, 1.92, 2.05], [10.62, 9.63, 7.75], [2.27, 1.78, 3.88], [6.89, 8.39, 2.83], [1.07, 0.7, 5.63], [9.45, 9.98, 1.02], [9.27, 7.08, 4.12], [1.62, 8.55, 7.17], [4.78, 9.23, 4.17], [1.01, 1.09, 8.26], [5.38, 9.68, 1.33], [3.27, 4.57, 8.27], [3.43, 9.9, 7.99], [7.25, 9.3, 5.23], [6.54, 8.6, 7.65], [5.87, 4.21, 4.43], [11.01, 8.71, 5.34], [8.16, 10.64, 7.33], [4.41, 3.33, 6.27], [3.76, 4.66, 10.58], [8.78, 1.67, 0.1], [4.65, 5.38, 2.48], [5.02, 9.21, 10.2], [3.28, 3.21, 1.79], [8.46, 7.23, 8.75], [2.78, 7.4, 4.18], [2.6, 5.74, 0.92], [7.02, 10.89, 11.09], [2.31, 0.79, 1.45], [8.53, 4.89, 5.25], [9.02, 9.92, 9.75], [10.95, 8.37, 2.68], [10.0, 0.72, 8.51], [3.98, 2.62, 9.48], [9.47, 4.7, 2.81], [10.84, 7.95, 0.02], [5.26, 0.56, 8.78], [6.3, 2.32, 10.73], [7.58, 8.47, 0.24], [10.52, 6.12, 9.85], [3.42, 7.03, 10.4], [10.77, 7.03, 7.38], [11.03, 1.19, 1.34], [7.03, 3.41, 6.71], [11.21, 1.88, 10.16], [5.46, 7.2, 0.63], [3.34, 0.88, 6.95], [7.2, 5.87, 3.1], [9.18, 4.9, 7.79], [6.9, 5.99, 7.08], [4.55, 0.45, 11.15]], "Si": [[9.43, 10.55, 8.32], [1.81, 1.4, 6.89], [6.37, 8.36, 1.32], [5.44, 10.43, 11.23], [10.78, 9.05, 1.22], [5.04, 1.56, 10.05], [0.87, 0.17, 1.79], [9.77, 6.3, 8.43], [5.86, 3.13, 5.59], [6.9, 9.85, 6.71], [10.36, 2.08, 0.19], [3.05, 4.07, 6.74], [7.42, 2.43, 0.59], [0.03, 8.48, 6.92], [6.1, 1.17, 3.25], [7.93, 4.77, 6.73], [6.37, 9.51, 3.89], [3.18, 4.79, 2.11], [8.63, 5.64, 3.83], [5.72, 5.59, 3.66], [9.3, 4.61, 1.2], [6.93, 7.15, 8.21], [1.97, 6.02, 4.51], [10.77, 7.68, 4.13], [8.31, 9.88, 11.18], [3.12, 1.76, 2.47], [4.39, 11.17, 7.6], [4.94, 7.6, 10.44], [4.15, 7.9, 4.87]]}}, "density": {"method": "The volume that VASP's r²SCAN+rVV10 gave after the learned potential's quench.", "known_error": "It was 4% from the measured density (root mean square) in 45 oxide glasses and dense films.", "g_per_cm3": 2.23}, "thermal_conductivity": {"method": "Calculated by the harmonic theory of Allen and Feldman, in r²SCAN+rVV10 without spin, by our plane-wave PAW DFT code. That relaxed the cell's atoms again at its volume, to 0.003 eV/Å, and found its force constants by perturbation theory, at 500 eV and Γ. They were interpolated to 4×4×4 wavevectors, with the long-ranged forces of the Born charges. A mode's diffusivity sums its couplings to the others by the heat flux, and we gave that sum's delta function a Gaussian's standard deviation of 1.6 meV, which is four spacings of the lower half of the modes. The modes have Bose–Einstein statistics, and the structure is frozen at every temperature. Anharmonicity, the long free paths of sound waves, any electrons' heat and a film's interfaces are left out.", "known_error": "It usually reads low, and it failed its check on films. For about 55 bulk oxide glasses at room temperature, it gave a median 0.8 of the measured value, and 0.65 to 1.1 for eight in ten. About a quarter of those were measured as diffusivities, which we multiplied by our own heat capacities. For 19 oxide and nitride films the median was 0.8 too, but that range was 0.5 to 1.6, and it predicted the changes between one laboratory's films no better than assuming none. In–Zn and In–Ga–Zn oxides read 0.45 to 0.75, and no oxide of Hf or Zr could be checked. Other temperatures are nearly unchecked, and the cold values can be much lower still, as Si₃N₄'s was at 100 K.", "at_300_k_w_per_m_k": 0.875, "along_x_y_and_z_at_300_k_w_per_m_k": [0.793, 0.841, 0.99], "by_temperature_w_per_m_k": {"100 K": 0.432, "150 K": 0.598, "200 K": 0.718, "250 K": 0.807, "300 K": 0.875, "400 K": 0.97, "500 K": 1.03, "600 K": 1.07}}, "dielectric_response": {"method": "Perturbation theory in r²SCAN+rVV10 by our DFT code, on a shifted 2×2×2 mesh, with the ions' part from the harmonic modes at Γ. One soft mode can dominate that part in a cell.", "known_error": "These weren't themselves checked against measurements. In 356 oxide cells both constants were a median 2% above those of a method in VASP, whose static constant erred by about 25% against measured oxides. That one was 1.6 to 1.8 times too high for five of nine films with much La or Zr, and only 0.4 to 0.6 of the four highest measured constants, those of Nb₂O₅, SrTa₂O₆, LaLuO₃ and a bismuth borate.", "electronic_dielectric_constant": 2.17, "static_dielectric_constant": 3.79, "mean_born_charges_e": {"B": 2.3, "O": -1.59, "Si": 3.21}}, "run_times": ["r²SCAN+rVV10 relaxation, perturbation theory with a field and Allen–Feldman sums in our DFT code (102 atoms): 389 s on 16 vCPUs (AMD EPYC)."]}